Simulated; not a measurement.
{"formula": "Ca2GeS3", "space_group": "Immm", "property": "effective masses", "method": {"name": "r²SCAN without spin–orbit coupling or phonons, as the bare bands' conductivity masses, averaged over each edge's carriers at 300 K", "program": "The DFT code and BoltzTraP2 26.3.1", "known_error": "In our tests against HSE06 with spin–orbit coupling, r²SCAN's mean masses were 8% off for the electrons of 12 semiconductors and 13% off for the holes of nine, which were mostly too light."}, "notes": ["A carrier's mass is the harmonic mean over directions.", "The distance to the next band is the least at one k-point, among the states within 0.1 eV of the edge.", "Coordinates of k are in the reciprocal axes of the conventional cell.", "The remaining notes are on the crystal's structure and ground state.", "The gap in r²SCAN is typically 20 to 30% too narrow, by our tests."], "structure": {"cell": {"a": 3.977, "b": 5.61, "c": 11.949}, "sites": [["Ca", "4i", 0, 0, 0.3341], ["Ge", "2a", 0, 0, 0], ["S", "2d", 0.5, 0, 0.5], ["S", "4j", 0.5, 0, 0.1624]], "relaxed_in": "r²SCAN", "starting_structure": "a calculated one from the Alexandria database"}, "values": {"electron_mass_mₑ": 0.21, "electron_masses_by_direction_mₑ": {"along b": 0.073, "along a": 1.6, "along c": 9.1}, "electron_density_of_states_mass_mₑ": 1.2, "effective_density_of_conduction_states_at_300_K_per_cm3": 3.1e+19, "conduction_bottom_at": "zone-boundary point k = (0.5, 0.5, 0)", "distance_to_the_next_conduction_band_eV": 1.63, "hole_mass_mₑ": 0.46, "hole_masses_by_direction_mₑ": {"along b": 0.17, "along a": 3.4, "along c": 4.2}, "hole_density_of_states_mass_mₑ": 3.0, "effective_density_of_valence_states_at_300_K_per_cm3": 1.3e+20, "valence_top_at": "near k = (0.14, 0.5, 0.47)", "distance_to_the_next_valence_band_eV": 1.3}, "ground_state": {"method": "r²SCAN", "program": "dft", "energy_above_hull_meV_per_atom": 107, "magnetic_order": "none"}, "run_times": {"this_property": ["r²SCAN single point with band energies, 5 runs (6 atoms, 64 k-points): from 8 s (bands at 1 k-point) to 33 s (bands at 265 k-points) on 4 vCPUs (AMD EPYC), summing to 88 s.", "r²SCAN single point with band energies, 2 runs (6 atoms, 64 k-points, bands at 320 k-points): 9 to 10 s each on 16 vCPUs (AMD EPYC).", "BoltzTraP2, band interpolation and Boltzmann transport (6 atoms, 2 bands, 658 irreducible k-points): 41 s on 4 vCPUs (AMD EPYC).", "Together these used 14 vCPU-minutes."]}}